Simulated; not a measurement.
{"formula": "HfZrO4", "space_group": "Cmmm", "property": "a dopant's or impurity's charge states, levels and formation energy", "of": {"defect": "Re on Zr's site"}, "series": ["Guests on Zr's site in HfZrO4 (Cmmm)", "Re on Zr's site in different crystals"], "results": {"r²SCAN": {"method": {"name": "r²SCAN supercell at one k-point, searched from several starting structures in PBEsol, corrected for its size, and set against HSE06's band edges, with the energies of the states that are stable or nearly so from a larger supercell of 144 atoms", "program": "VASP 6.6.1 for the supercells and the alignment of the band edges, and our DFT code for the host's permittivities, gap in HSE06 and competing phases, with our own scripts for the search, the relaxations and the size correction", "known_error": "As it's run here, against 33 measured levels of 4d and 5d metals on a site (21 in Si or Ge), this method was 0.18 eV off on average, or 14% of the gap (35% at worst), and mostly too high, where guessing mid-gap is 26% off. Any that it didn't find in the gap (5) count as at its edge. That passed our mark. The tests of the method as it's run here weren't blind: the calculation, and our rules for which values count, were refined after results on those cases had been seen, though nothing was fitted to them. Formation energies were checked only for 8 interstitial 3d metals in Si, and were 0.43 eV (16%) from measured ones on average, and mostly too low.", "formation_energies": "They are VASP's, all lowered by 0.28 eV, which is our DFT code's difference from it on single points at a charge of 0, each with its own elements. That is because VASP's PAW files here are lighter. At a charge of +3 the shifted energy still lies about 0.52 eV above our DFT code's."}, "values": {"host_band_gap_in_HSE06_eV": 5.3, "stable_charges": [3, 2, 1, 0, -1, -2, -3], "transition_levels": [{"charges": "+3/+2", "above_valence_band_eV": 1.7, "below_conduction_band_eV": 3.59}, {"charges": "+2/+1", "above_valence_band_eV": 2.17, "below_conduction_band_eV": 3.12}, {"charges": "+1/0", "above_valence_band_eV": 2.48, "below_conduction_band_eV": 2.82}, {"charges": "0/-1", "above_valence_band_eV": 4.19, "below_conduction_band_eV": 1.11}, {"charges": "-1/-2", "above_valence_band_eV": 4.63, "below_conduction_band_eV": 0.67}, {"charges": "-2/-3", "above_valence_band_eV": 5.1, "below_conduction_band_eV": 0.2}], "formation_energy_with_fermi_level_at_valence_band_top_eV": {"+3": -5.68, "+2": -3.98, "+1": -1.8, "0": 0.68, "-1": 4.86, "-2": 9.49, "-3": 14.59}, "formation_energy_with_fermi_level_in_mid_gap_eV": 0.68, "growth_for_these_energies": {"favours_the_defect": "most", "chemical_potentials_from_elements_at_0_K_eV": {"Re": 0.0, "Zr": -6.31}, "in_equilibrium_with": ["the phases into which the crystal would decompose, in its place", "solid ReO₂ from the Materials Project", "solid ZrO₂ from the Materials Project"]}, "unpaired_electrons": {"+3": 0, "+2": 1, "+1": 2, "0": 3, "-1": 2, "-2": 1, "-3": 0}, "capture_of_a_carrier": {"charge_before": 1, "captures": "electron", "zero_phonon_line_eV": 2.82, "relaxation_energy_eV": 0.94, "mean_phonon_energy_meV": 81, "huang_rhys_factor": 11.5, "classical_barrier_to_nonradiative_capture_eV": 0.95, "emission_peak_if_radiative_eV": 1.88, "emission_width_at_300_K_eV": 0.68}}, "bader_charges": {"method": "Bader's partition of r²SCAN's density in our DFT code, on VASP's structures and spins, in units of e. They are usually much smaller than formal charges.", "by_the_cell's_charge": {"+3": {"guest": 3.14, "atom_that_it_replaces": 2.72, "nearest_neighbours": [{"element": "O", "count": 6, "mean_charge": -1.15, "in_the_perfect_crystal": -1.36}]}, "+2": {"guest": 2.88, "atom_that_it_replaces": 2.72, "nearest_neighbours": [{"element": "O", "count": 6, "mean_charge": -1.21, "in_the_perfect_crystal": -1.36}]}, "+1": {"guest": 2.62, "atom_that_it_replaces": 2.72, "nearest_neighbours": [{"element": "O", "count": 6, "mean_charge": -1.26, "in_the_perfect_crystal": -1.36}]}, "0": {"guest": 2.31, "atom_that_it_replaces": 2.72, "nearest_neighbours": [{"element": "O", "count": 6, "mean_charge": -1.3, "in_the_perfect_crystal": -1.36}]}, "−1": {"guest": 1.91, "atom_that_it_replaces": 2.72, "nearest_neighbours": [{"element": "O", "count": 6, "mean_charge": -1.31, "in_the_perfect_crystal": -1.36}]}, "−2": {"guest": 1.63, "atom_that_it_replaces": 2.72, "nearest_neighbours": [{"element": "O", "count": 6, "mean_charge": -1.31, "in_the_perfect_crystal": -1.36}]}, "−3": {"guest": 1.38, "atom_that_it_replaces": 2.72, "nearest_neighbours": [{"element": "O", "count": 6, "mean_charge": -1.31, "in_the_perfect_crystal": -1.36}]}}}, "second_code": {"method": "Our DFT code repeated the stable states in r²SCAN as single points on VASP's structures and spins, with its own PAW files and its own energies of the elements. It then searched each for a lower electronic state, with the spin free and the atoms held. The structures, the band edges, any change in a larger supercell and any hydrogen-like estimate are taken from the first calculation, so those aren't checked.", "levels_above_valence_band": {"(+3/+2)": {"VASP_eV": 1.7, "dft_eV": 1.89, "difference_as_percent_of_the_gap": 3.6}, "(+2/+1)": {"VASP_eV": 2.17, "dft_eV": 2.35, "difference_as_percent_of_the_gap": 3.4}, "(+1/0)": {"VASP_eV": 2.48, "dft_eV": 2.64, "difference_as_percent_of_the_gap": 3.0}, "(0/−1)": {"VASP_eV": 4.19, "dft_eV": 4.35, "difference_as_percent_of_the_gap": 3.1}, "(−1/−2)": {"VASP_eV": 4.63, "dft_eV": 4.71, "difference_as_percent_of_the_gap": 1.5}, "(−2/−3)": {"VASP_eV": 5.1, "dft_eV": 5.15, "difference_as_percent_of_the_gap": 1.0}}, "formation_energy_from_the_elements_in_mid_gap": {"VASP_eV": 7.27, "dft_eV": 6.98, "difference_as_percent": -3.9}, "search_by_charge": {"+3": "It found no state more than 0.05 eV lower.", "+2": "It found no state more than 0.05 eV lower.", "+1": "It found no state more than 0.05 eV lower.", "0": "It found no state more than 0.05 eV lower.", "−1": "It found no state more than 0.05 eV lower.", "−2": "It found no state more than 0.05 eV lower.", "−3": "It found no state more than 0.05 eV lower."}}, "g0w0": {"method": "Our DFT code ran G₀W₀ from r²SCAN, without spin–orbit coupling, on the host's own cell, with a k-mesh of 5×3×3, and on the defect's closed shells, with the supercell's 72 sites and one k-point. A closed shell's quasiparticle gives the level with the atoms held, and our own code corrects that for the cell's size, taking its charge as a point. VASP's energy of the relaxation that follows is added where an electron leaves, and subtracted where one arrives. A level that takes several electrons at once is the mean of its steps. These levels weren't converged in the cell's size or checked against measurements, and a d or f level can depend strongly on the functional from which G₀W₀ starts.", "host's_gap_eV": 5.73, "levels": {"(+3/+2)": {"r²SCAN's_level_as_percent_of_HSE06's_gap": 32, "G₀W₀'s_level_above_its_valence_band_eV": 1.7, "as_percent_of_its_gap": 30, "steps": [{"from_charge": 3, "to_charge": 2, "G₀W₀'s_level_with_the_atoms_held_eV": 2.58, "r²SCAN's_relaxation_energy_eV": 0.77, "change_in_a_larger_supercell_eV": -0.11}]}, "(−2/−3)": {"r²SCAN's_level_as_percent_of_HSE06's_gap": 96, "G₀W₀'s_level_above_its_valence_band_eV": 5.49, "as_percent_of_its_gap": 96, "steps": [{"from_charge": -3, "to_charge": -2, "G₀W₀'s_level_with_the_atoms_held_eV": 4.89, "r²SCAN's_relaxation_energy_eV": 0.54, "change_in_a_larger_supercell_eV": 0.05}]}}}}, "HSE06": {"method": {"name": "HSE06 supercell at one k-point, with the atoms relaxed from where r²SCAN left them after a search in PBEsol, and corrected for its size, with r²SCAN's changes of energy in a larger supercell of 144 atoms", "program": "Our DFT code, after the semilocal runs in VASP 6.6.1, with our own scripts for the search, the relaxations and the size correction", "known_error": "As it's run here, against 33 measured levels of 4d and 5d metals on a site (21 in Si or Ge), this method was 0.12 eV off on average, or 10% of the gap (32% at worst), and mostly too high, where guessing mid-gap is 26% off. Any that it didn't find in the gap (6) count as at its edge. That passed our mark. The tests of the method as it's run here weren't blind: the calculation, and our rules for which values count, were refined after results on those cases had been seen, though nothing was fitted to them."}, "values": {"host_band_gap_eV": 5.36, "stable_charges": [3, 2, 1, 0, -1, -2], "transition_levels": [{"charges": "+3/+2", "above_valence_band_eV": 1.68, "below_conduction_band_eV": 3.68}, {"charges": "+2/+1", "above_valence_band_eV": 2.18, "below_conduction_band_eV": 3.18}, {"charges": "+1/0", "above_valence_band_eV": 2.5, "below_conduction_band_eV": 2.86}, {"charges": "0/-1", "above_valence_band_eV": 4.38, "below_conduction_band_eV": 0.98}, {"charges": "-1/-2", "above_valence_band_eV": 4.93, "below_conduction_band_eV": 0.43}], "capture_of_a_carrier": {"charge_before": 1, "captures": "electron", "zero_phonon_line_eV": 2.86, "relaxation_energy_eV": 1.09, "mean_phonon_energy_meV": 86, "huang_rhys_factor": 12.7, "classical_barrier_to_nonradiative_capture_eV": 0.72, "emission_peak_if_radiative_eV": 1.77, "emission_width_at_300_K_eV": 0.75}}}, "DD-RSH-CAM": {"method": {"name": "DD-RSH-CAM supercell at one k-point, with the atoms relaxed from where r²SCAN left them after a search in PBEsol, and corrected for its size, with r²SCAN's changes of energy in a larger supercell of 144 atoms", "program": "Our DFT code, after the semilocal runs in VASP 6.6.1, with our own scripts for the search, the relaxations and the size correction", "known_error": "As it's run here, against 31 measured levels of 4d and 5d metals on a site (21 in Si or Ge), this method was 0.17 eV off on average, or 13% of the gap (32% at worst), and mostly too high, where guessing mid-gap is 25% off. Any that it didn't find in the gap (6) count as at its edge. That passed our mark. It gave no value for 2 more. The tests of the method as it's run here weren't blind: the calculation, and our rules for which values count, were refined after results on those cases had been seen, though nothing was fitted to them."}, "values": {"host_band_gap_eV": 6.52, "stable_charges": [3, 2, 1, 0, -1, -2, -3], "transition_levels": [{"charges": "+3/+2", "above_valence_band_eV": 2.05, "below_conduction_band_eV": 4.47}, {"charges": "+2/+1", "above_valence_band_eV": 2.6, "below_conduction_band_eV": 3.92}, {"charges": "+1/0", "above_valence_band_eV": 2.91, "below_conduction_band_eV": 3.61}, {"charges": "0/-1", "above_valence_band_eV": 5.16, "below_conduction_band_eV": 1.36}, {"charges": "-1/-2", "above_valence_band_eV": 5.86, "below_conduction_band_eV": 0.66}, {"charges": "-2/-3", "above_valence_band_eV": 6.33, "below_conduction_band_eV": 0.19}], "capture_of_a_carrier": {"charge_before": 1, "captures": "electron", "zero_phonon_line_eV": 3.61, "relaxation_energy_eV": 1.17, "mean_phonon_energy_meV": 87, "huang_rhys_factor": 13.4, "classical_barrier_to_nonradiative_capture_eV": 1.28, "emission_peak_if_radiative_eV": 2.44, "emission_width_at_300_K_eV": 0.78}}}}, "agreement": "The functionals r²SCAN, HSE06 and DD-RSH-CAM agree that this defect can turn positive (a donor level) or negative (an acceptor level), but not on its charges: in r²SCAN and DD-RSH-CAM it is stable at a charge of +3, +2, +1, 0, −1, −2 and −3; in HSE06 at +3, +2, +1, 0, −1 and −2. A level counts here however deep it is, and needn't dope the crystal. Of the levels that can be compared, (−1/−2) differs most: r²SCAN, HSE06 and DD-RSH-CAM put it 87%, 92% and 90% of the way up their gaps, and differ by 5% of the gap. These results aren't independent: the hybrids start from r²SCAN's structures and spins, or from each other's, and try no other charge, and r²SCAN takes HSE06's band edges.", "formation_energy_from_the_elements_in_mid_gap": {"about": "The guest comes from its element at 0 K, and any atom that it replaces returns to its own, so no compound limits their chemical potentials. The Fermi level is in the middle of HSE06's gap, and each method has its own lowest charge there. The elements have r²SCAN's structures and magnetic orders in each method, but for weak moments and moves worth under 0.05 eV, and any change that r²SCAN found in a larger supercell is added in each. Unless it's noted otherwise, the r²SCAN and rev-vdW-DF2 values are VASP's, shifted by our DFT code's difference from it on single points in r²SCAN. The HSE06 value comes from the same code and supercells as its levels, with no dispersion forces. The rev-vdW-DF2 value comes from single points in VASP on r²SCAN's structures and spins, at each charge within 0.5 eV of the lowest in r²SCAN. HSE06's and rev-vdW-DF2's formation energies haven't been checked against measurements. The charge in mid-gap is 0 in r²SCAN, 0 in HSE06, +1 in rev-vdW-DF2. HSE06's value rests on elemental Re and Zr, and a hybrid is poorly suited to a metal with partly filled d bands. The shift of VASP's values is 0.28 eV downwards.", "r²SCAN": {"program": "VASP, shifted towards our DFT code", "charge": 0, "energy_eV": 6.98}, "HSE06": {"program": "our DFT code", "charge": 0, "energy_eV": 6.84, "by_charge_with_fermi_level_at_valence_band_top_eV": {"+3": 0.48, "+2": 2.17, "+1": 4.34, "0": 6.84, "−1": 11.22, "−2": 16.15}}, "rev-vdW-DF2": {"program": "VASP, shifted towards our DFT code", "charge": 1, "energy_eV": 7.05}, "agreement": {"on_the_sign": "they agree", "spread_eV": 0.21, "spread_as_percent_of_the_mean_size": 3}}, "explaining_quantities": {"about": "These are for the first supercell, and the charges that came out stable, except those whose energy is only an estimate. Each functional relaxes from the last one's structure, and stops once it's predicted to gain under 8 meV more (16 in r²SCAN, after its first step), so distances may be a few hundredths of an Å off its own minimum, or still the last one's. One k-point can split bonds that should be equal, by as much as 6% for a soft centre in a narrow gap, and so a splitting of that size doesn't show a real distortion. A guest's move off its site may be false too. Orbitals are Kohn–Sham ones at the supercell's one k-point, which misses the band edges, and count from that functional's own valence-band top with no correction for the cell's charge, so they aren't transition levels. The nearest atoms needn't all be bonded.", "host_band_edges_on_r²SCAN's_structure_with_the_mean_potentials_aligned": {"r²SCAN": {"valence_band_top_eV": 0.0, "conduction_band_bottom_eV": 4.17}, "HSE06": {"valence_band_top_eV": -0.7, "conduction_band_bottom_eV": 4.59}}, "host_static_permittivity_in_r²SCAN_principal_values": [27.3, 30.3, 32.2], "r²SCAN": {"moments_and_shares": "within VASP's atomic spheres", "nearest_atoms_of_the_replaced_atom_Å": {"O": [2.11, 2.11, 2.11, 2.11, 2.11, 2.11]}, "by_charge": {"+3": {"no_atom_moved_in_this_functional": true, "nearest_atoms_Å": {"O": [1.89, 1.89, 1.89, 1.9, 1.92, 1.93]}, "guest_off_its_site_Å": 0.0, "largest_move_of_a_host_atom_Å": 0.24, "the_cell's_moment_μB": 0, "highest_filled_orbital": {"eV": -0.11, "percent_on_the_guest": 0}, "lowest_empty_orbital": {"eV": 1.48, "percent_on_the_guest": 64}}, "+2": {"no_atom_moved_in_this_functional": true, "nearest_atoms_Å": {"O": [1.9, 1.91, 1.97, 1.97, 1.98, 1.98]}, "guest_off_its_site_Å": 0.01, "largest_move_of_a_host_atom_Å": 0.21, "the_cell's_moment_μB": 1, "moment_on_the_guest_μB": 0.83, "highest_filled_orbital": {"eV": 0.98, "percent_on_the_guest": 62}, "lowest_empty_orbital": {"eV": 1.81, "percent_on_the_guest": 66}}, "+1": {"no_atom_moved_in_this_functional": true, "nearest_atoms_Å": {"O": [1.97, 1.97, 1.98, 1.98, 2.04, 2.04]}, "guest_off_its_site_Å": 0.0, "largest_move_of_a_host_atom_Å": 0.14, "the_cell's_moment_μB": 2, "moment_on_the_guest_μB": 1.65, "highest_filled_orbital": {"eV": 1.43, "percent_on_the_guest": 65}, "lowest_empty_orbital": {"eV": 2.08, "percent_on_the_guest": 67}}, "0": {"no_atom_moved_in_this_functional": true, "nearest_atoms_Å": {"O": [2.05, 2.05, 2.05, 2.05, 2.06, 2.05]}, "guest_off_its_site_Å": 0.0, "largest_move_of_a_host_atom_Å": 0.06, "the_cell's_moment_μB": 3, "moment_on_the_guest_μB": 2.48, "highest_filled_orbital": {"eV": 1.72, "percent_on_the_guest": 68}, "lowest_empty_orbital": {"eV": 3.86, "percent_on_the_guest": 67}}, "-1": {"nearest_atoms_Å": {"O": [2.07, 2.07, 2.13, 2.13, 2.13, 2.14]}, "guest_off_its_site_Å": 0.0, "largest_move_of_a_host_atom_Å": 0.09, "the_cell's_moment_μB": 2, "moment_on_the_guest_μB": 1.75, "highest_filled_orbital": {"eV": 3.27, "percent_on_the_guest": 72}, "lowest_empty_orbital": {"eV": 4.21, "percent_on_the_guest": 56}}, "-2": {"nearest_atoms_Å": {"O": [2.07, 2.07, 2.1, 2.13, 2.2, 2.2]}, "guest_off_its_site_Å": 0.19, "largest_move_of_a_host_atom_Å": 0.31, "the_cell's_moment_μB": 1, "moment_on_the_guest_μB": 0.98, "highest_filled_orbital": {"eV": 3.25, "percent_on_the_guest": 63}, "lowest_empty_orbital": {"eV": 4.26, "percent_on_the_guest": 50}}, "-3": {"nearest_atoms_Å": {"O": [2.06, 2.07, 2.1, 2.15, 2.25, 2.25]}, "guest_off_its_site_Å": 0.25, "largest_move_of_a_host_atom_Å": 0.33, "the_cell's_moment_μB": 0, "highest_filled_orbital": {"eV": 3.82, "percent_on_the_guest": 75}, "lowest_empty_orbital": {"eV": 4.29, "percent_on_the_guest": 0}}}}, "HSE06": {"moments_and_shares": "Hirshfeld's and Voronoi's, in our DFT code", "nearest_atoms_of_the_replaced_atom_Å": {"O": [2.1, 2.1, 2.1, 2.1, 2.11, 2.11]}, "by_charge": {"+3": {"nearest_atoms_Å": {"O": [1.86, 1.86, 1.86, 1.87, 1.89, 1.9]}, "guest_off_its_site_Å": 0.0, "largest_move_of_a_host_atom_Å": 0.26, "the_cell's_moment_μB": 0, "highest_filled_orbital": {"eV": -0.09, "percent_on_the_guest": 0}, "lowest_empty_orbital": {"eV": 2.84, "percent_on_the_guest": 53}}, "+2": {"nearest_atoms_Å": {"O": [1.87, 1.88, 1.95, 1.95, 1.95, 1.95]}, "guest_off_its_site_Å": 0.0, "largest_move_of_a_host_atom_Å": 0.23, "the_cell's_moment_μB": 1, "moment_on_the_guest_μB": 0.76, "highest_filled_orbital": {"eV": 1.02, "percent_on_the_guest": 51}, "lowest_empty_orbital": {"eV": 3.16, "percent_on_the_guest": 53}}, "+1": {"nearest_atoms_Å": {"O": [1.94, 1.95, 1.96, 1.96, 2.03, 2.03]}, "guest_off_its_site_Å": 0.0, "largest_move_of_a_host_atom_Å": 0.16, "the_cell's_moment_μB": 2, "moment_on_the_guest_μB": 1.52, "highest_filled_orbital": {"eV": 1.54, "percent_on_the_guest": 51}, "lowest_empty_orbital": {"eV": 3.46, "percent_on_the_guest": 55}}, "0": {"nearest_atoms_Å": {"O": [2.04, 2.04, 2.04, 2.04, 2.05, 2.05]}, "guest_off_its_site_Å": 0.0, "largest_move_of_a_host_atom_Å": 0.06, "the_cell's_moment_μB": 3, "moment_on_the_guest_μB": 2.34, "highest_filled_orbital": {"eV": 1.75, "percent_on_the_guest": 55}, "lowest_empty_orbital": {"eV": 5.2, "percent_on_the_guest": 41}}, "-1": {"nearest_atoms_Å": {"O": [2.06, 2.06, 2.13, 2.13, 2.13, 2.13]}, "guest_off_its_site_Å": 0.0, "largest_move_of_a_host_atom_Å": 0.08, "the_cell's_moment_μB": 2, "moment_on_the_guest_μB": 1.63, "highest_filled_orbital": {"eV": 3.61, "percent_on_the_guest": 64}, "lowest_empty_orbital": {"eV": 5.51, "percent_on_the_guest": 18}}, "-2": {"nearest_atoms_Å": {"O": [2.07, 2.07, 2.1, 2.12, 2.2, 2.2]}, "guest_off_its_site_Å": 0.18, "largest_move_of_a_host_atom_Å": 0.3, "the_cell's_moment_μB": 1, "moment_on_the_guest_μB": 0.94, "highest_filled_orbital": {"eV": 3.81, "percent_on_the_guest": 53}, "lowest_empty_orbital": {"eV": 5.5, "percent_on_the_guest": 0}}}}, "DD-RSH-CAM": {"moments_and_shares": "Hirshfeld's and Voronoi's, in our DFT code", "nearest_atoms_of_the_replaced_atom_Å": {"O": [2.09, 2.09, 2.09, 2.09, 2.11, 2.11]}, "by_charge": {"+3": {"nearest_atoms_Å": {"O": [1.85, 1.85, 1.85, 1.85, 1.88, 1.89]}, "guest_off_its_site_Å": 0.0, "largest_move_of_a_host_atom_Å": 0.27, "the_cell's_moment_μB": 0, "highest_filled_orbital": {"eV": -0.11, "percent_on_the_guest": 0}, "lowest_empty_orbital": {"eV": 3.9, "percent_on_the_guest": 54}}, "+2": {"nearest_atoms_Å": {"O": [1.86, 1.87, 1.94, 1.94, 1.95, 1.95]}, "guest_off_its_site_Å": 0.0, "largest_move_of_a_host_atom_Å": 0.25, "the_cell's_moment_μB": 1, "moment_on_the_guest_μB": 0.79, "highest_filled_orbital": {"eV": 0.82, "percent_on_the_guest": 49}, "lowest_empty_orbital": {"eV": 4.21, "percent_on_the_guest": 54}}, "+1": {"nearest_atoms_Å": {"O": [1.94, 1.94, 1.96, 1.96, 2.03, 2.03]}, "guest_off_its_site_Å": 0.0, "largest_move_of_a_host_atom_Å": 0.16, "the_cell's_moment_μB": 2, "moment_on_the_guest_μB": 1.57, "highest_filled_orbital": {"eV": 1.32, "percent_on_the_guest": 49}, "lowest_empty_orbital": {"eV": 4.47, "percent_on_the_guest": 56}}, "0": {"nearest_atoms_Å": {"O": [2.04, 2.04, 2.04, 2.04, 2.05, 2.05]}, "guest_off_its_site_Å": 0.0, "largest_move_of_a_host_atom_Å": 0.06, "the_cell's_moment_μB": 3, "moment_on_the_guest_μB": 2.41, "highest_filled_orbital": {"eV": 1.55, "percent_on_the_guest": 54}, "lowest_empty_orbital": {"eV": 6.45, "percent_on_the_guest": 35}}, "-1": {"nearest_atoms_Å": {"O": [2.07, 2.07, 2.14, 2.14, 2.14, 2.14]}, "guest_off_its_site_Å": 0.0, "largest_move_of_a_host_atom_Å": 0.07, "the_cell's_moment_μB": 2, "moment_on_the_guest_μB": 1.68, "highest_filled_orbital": {"eV": 3.77, "percent_on_the_guest": 68}, "lowest_empty_orbital": {"eV": 6.69, "percent_on_the_guest": 1}}, "-2": {"nearest_atoms_Å": {"O": [2.11, 2.12, 2.14, 2.14, 2.23, 2.23]}, "guest_off_its_site_Å": 0.15, "largest_move_of_a_host_atom_Å": 0.27, "the_cell's_moment_μB": 1, "moment_on_the_guest_μB": 0.94, "highest_filled_orbital": {"eV": 4.23, "percent_on_the_guest": 62}, "lowest_empty_orbital": {"eV": 6.66, "percent_on_the_guest": 0}}, "-3": {"nearest_atoms_Å": {"O": [2.08, 2.09, 2.12, 2.2, 2.31, 2.31]}, "guest_off_its_site_Å": 0.26, "largest_move_of_a_host_atom_Å": 0.33, "the_cell's_moment_μB": 0, "highest_filled_orbital": {"eV": 4.44, "percent_on_the_guest": 69}, "lowest_empty_orbital": {"eV": 6.64, "percent_on_the_guest": 0}}}}}, "structure": {"host": {"relaxed_in": "r²SCAN", "relaxed_by": "our DFT code", "cell": {"a": 6.855, "b": 6.871, "c": 3.238}, "sites": [["Hf", "2a", 0, 0, 0], ["Zr", "2c", 0.5, 0, 0.5], ["O", "4g", 0.3043, 0, 0], ["O", "4j", 0, 0.1935, 0.5]], "starting_structure": "a calculated one from the Materials Project"}, "defect_in_r²SCAN": {"supercell_vectors_Å": [[6.855, -6.871, 0.0], [-6.855, -6.871, 0.0], [0.0, 0.0, -9.715]], "the_16_nearest_atoms_from_the_guest_by_charge_Å": {"+3": [["O", -1.28, 0.01, 1.39], ["O", -1.28, 0.01, -1.4], ["O", 1.28, 0.01, 1.4], ["O", 1.28, 0.0, -1.4], ["O", 0.0, -1.92, 0.0], ["O", 0.0, 1.93, 0.0], ["Zr", 0.0, 0.0, -3.27], ["Zr", 0.01, 0.0, 3.27], ["O", -3.44, -1.31, 0.0], ["O", -3.44, 1.32, 0.0], ["O", 3.44, -1.31, 0.0], ["O", 3.44, 1.32, 0.0], ["O", 0.0, -2.07, -3.21], ["O", 0.0, -2.07, 3.21], ["O", 0.0, 2.08, -3.21], ["O", 0.0, 2.08, 3.21]], "+2": [["O", 0.0, -1.9, -0.01], ["O", 0.0, 1.91, -0.01], ["O", 1.29, 0.01, 1.48], ["O", -1.3, 0.0, 1.48], ["O", -1.3, 0.01, -1.49], ["O", 1.3, 0.01, -1.49], ["Zr", 0.0, 0.0, -3.24], ["Zr", -0.01, 0.0, 3.25], ["O", 3.44, -1.32, -0.01], ["O", -3.45, -1.32, 0.0], ["O", 3.45, 1.33, -0.01], ["O", -3.45, 1.33, 0.0], ["Hf", 3.45, 0.01, 1.6], ["Hf", -3.45, 0.01, -1.61], ["Hf", -3.46, 0.0, 1.6], ["Hf", 3.45, 0.01, -1.61]], "+1": [["O", -1.3, 0.0, 1.48], ["O", 1.3, 0.0, -1.48], ["O", 0.0, -1.98, 0.0], ["O", 0.0, 1.98, 0.0], ["O", -1.33, 0.0, -1.55], ["O", 1.33, 0.0, 1.55], ["Zr", -0.04, 0.0, -3.23], ["Zr", 0.04, 0.0, 3.23], ["O", 3.44, 1.32, 0.0], ["O", -3.45, 1.32, 0.0], ["O", 3.45, -1.32, 0.0], ["O", -3.45, -1.32, 0.0], ["Hf", 3.43, 0.0, 1.61], ["Hf", -3.43, 0.0, -1.61], ["Hf", 3.44, 0.0, -1.6], ["Hf", -3.45, 0.0, 1.6]], "0": [["O", -1.33, 0.0, -1.56], ["O", 1.33, 0.0, 1.56], ["O", -1.33, 0.0, 1.56], ["O", 1.33, 0.0, -1.56], ["O", 0.0, -2.06, 0.0], ["O", 0.0, 2.05, 0.0], ["Zr", 0.0, 0.0, -3.22], ["Zr", 0.0, 0.0, 3.22], ["O", -3.44, 1.32, 0.0], ["O", 3.44, 1.32, 0.0], ["O", 3.44, -1.32, 0.0], ["O", -3.44, -1.32, 0.0], ["Hf", 0.0, -3.41, -1.62], ["Hf", 0.0, 3.41, 1.62], ["Hf", 0.0, 3.41, -1.62], ["Hf", 3.42, 0.0, -1.61]], "-1": [["O", 0.0, -2.07, 0.0], ["O", 0.0, 2.07, 0.0], ["O", -1.4, 0.0, 1.61], ["O", 1.4, 0.0, 1.61], ["O", -1.4, 0.0, -1.61], ["O", 1.4, 0.0, -1.61], ["Zr", 0.0, 0.0, 3.15], ["Zr", 0.0, 0.0, -3.16], ["O", 3.47, 1.33, 0.0], ["O", 3.47, -1.33, 0.0], ["O", -3.47, -1.33, 0.0], ["O", -3.47, 1.33, 0.0], ["Hf", 0.0, -3.41, 1.61], ["Hf", 0.0, 3.41, 1.61], ["Hf", 0.0, -3.41, -1.61], ["Hf", 0.0, 3.41, -1.61]], "-2": [["O", -1.55, -0.05, 1.37], ["O", 1.56, -0.04, 1.37], ["O", 0.0, 2.08, -0.29], ["O", 0.0, -2.12, -0.18], ["O", -1.34, -0.03, -1.74], ["O", 1.34, -0.03, -1.74], ["Zr", 0.0, -0.03, 2.74], ["Zr", 0.0, 0.0, -3.42], ["Hf", 0.0, 3.26, 1.39], ["Hf", 0.0, -3.42, 1.42], ["O", 0.0, 2.07, 3.08], ["O", 0.0, -2.14, 3.04], ["O", -3.5, 1.3, -0.19], ["O", 3.51, 1.3, -0.19], ["O", -3.51, -1.37, -0.19], ["O", 3.52, -1.37, -0.19]], "-3": [["O", 1.59, -0.05, 1.31], ["O", -1.59, -0.06, 1.33], ["O", 0.0, 2.07, -0.38], ["O", 0.0, -2.13, -0.27], ["O", -1.35, -0.03, -1.8], ["O", 1.34, -0.03, -1.81], ["Zr", 0.0, -0.03, 2.66], ["Zr", 0.0, -0.01, -3.45], ["Hf", 0.0, 3.19, 1.32], ["Hf", 0.0, -3.38, 1.35], ["O", 0.0, 2.07, 3.05], ["O", 0.01, -2.15, 3.0], ["O", -3.51, 1.3, -0.25], ["O", 3.52, 1.3, -0.25], ["Hf", 3.51, -0.04, 1.4], ["Hf", -3.52, -0.04, 1.39]]}}}, "notes": {"on all the methods": ["Charges from +3 to −3 were calculated, in a supercell of 72 atoms whose images lie 9.7 Å apart. There, at one mean-value k-point, away from Γ, VASP relaxed 73 defect structures with PBEsol, and then, with r²SCAN, the best at each charge that the defect held. A relaxation stops, often at its first step in the second functional, once it is predicted to gain under 4 meV more in the first or 8 meV in the second (16 after its first step), and that gain is counted. One that runs out of steps may have up to 50 meV left. The size correction (after Kumagai and Oba) uses a static permittivity of 27 to 32 by axis. Of the structures in PBEsol, 36 began from random distortions, at charges of +3, +2, +1, 0, −1, −2 and −3. Where PBEsol left other forms near the best there, the lowest few were relaxed in r²SCAN too. Last, six in PBEsol began from the best structure of a nearby charge. That stage found no clearly lower state that is counted.", "Only the nearest neighbours are listed, so longer bonds may be left out.", "Every value leaves out spin–orbit coupling, which in r²SCAN hardly changes the host's gap. It is strong in the 5d shell of Re, so any level or spin that involves that shell is less sure.", "The host was relaxed with its symmetry kept. On a coarser k-mesh that both codes took, VASP's gap with the supercell's PAW files differs from our DFT code's in HSE06 by −0.014 eV (−0.3%), and in DD-RSH-CAM by −0.007 eV (−0.1%).", "DD-RSH-CAM's share of exact exchange comes from the electronic permittivity in r²SCAN, and wasn't made self-consistent. Fitted to the screening in the random-phase approximation on r²SCAN's bands, its inverse range is 1.44 Å⁻¹.", "The search can still miss a lower structure. In 91 settled defects of a random sample, twelve further random starting structures at each charge that they held lowered the least energy at some Fermi level by over 0.1 eV in 11, in r²SCAN's first supercell. The median of those falls was 0.4 eV (17% of the gap), and the largest 1.9 eV. Counting unstable charges too, 27 of 424 states fell by over 0.1 eV. This record's values include no such further random structures.", "To scale any error here, 0.1 eV is 1.9% of this crystal's gap in HSE06. The tests and other runs of ours that the methods' notes cite mostly used earlier builds of the programs."], "on r²SCAN": ["Aligned by the mean electrostatic potential, HSE06's valence-band top lies 0.70 eV below r²SCAN's, and its conduction-band bottom 0.42 eV above r²SCAN's, whose gap is 4.17 eV with the supercell's settings. Unless it is said below, a deep level stays put while those edges move, so its depth changes by that edge's shift.", "With r²SCAN, VASP also relaxed the states that are stable or nearly so in a larger supercell, of 144 atoms whose images lie 13.7 Å apart, and corrected them likewise. That changed their energies by +0.12 eV at +3, +0.02 eV at +2, 0.00 eV at +1, −0.02 eV at 0, −0.13 eV at −1, −0.23 eV at −2 and −0.18 eV at −3. The results include those changes, while the structures and the relaxation that follows a capture are the first cell's. Any other charge takes the change of the nearest one that was repeated. Counting from the valence-band top, the first cell alone gave (+3/+2) at 1.81 eV; (+2/+1) at 2.19 eV; (+1/0) at 2.50 eV; (0/−1) at 4.29 eV; (−1/−2) at 4.73 eV; (−2/−3) at 5.05 eV. A still larger cell might move (+3/+2), (0/−1) and (−1/−2) by up to as much again, either way.", "At a charge of +3, it has 6 O at 1.89 to 1.93 Å, where Zr had 6 O at 2.10 Å. At a charge of +2, with one unpaired electron and 74% of the atoms' spin on one Re, it has 6 O at 1.90 to 1.98 Å, where Zr had 6 O at 2.10 Å. At a charge of +1, with two unpaired electrons and 83% of the atoms' spin on one Re, it has 6 O at 1.97 to 2.04 Å, where Zr had 6 O at 2.10 Å. At a charge of 0, with three unpaired electrons and 85% of the atoms' spin on one Re, it has 6 O at 2.05 Å, where Zr had 6 O at 2.10 Å. At a charge of −1, with two unpaired electrons and 87% of the atoms' spin on one Re, it has 6 O at 2.07 to 2.14 Å, where Zr had 6 O at 2.10 Å.", "These energies put the crystal 53 meV per atom above its competing phases of other formulas, so it is taken as level with them, which narrows the chemical potentials' range or fixes them.", "At a charge of +1 the defect can capture an electron from the conduction-band bottom, which frees 2.82 eV. The atoms then move, by 1.3 amu^½ Å in mass-weighted distance, and give 0.94 eV to phonons, so the emission peaks at 1.88 eV. Of that relaxation, 0.36 eV is the correction for the cell's size, mostly for the ions' polarisation beyond it. The motion and its forces are only those within the cell. By the forces that set off that motion, the phonons' mean energy is 81 meV, and so the Huang–Rhys factor is 11. That makes the band 0.65 eV wide at half its height in the cold, and 0.68 eV at 300 K. The two states' parabolas cross 0.95 eV up, which is the classical barrier to capture without light. Any error in HSE06's gap passes into these energies. Stiff modes rule the phonons' mean energy, so the Huang–Rhys factor is a lower bound. This isn't the light of a transition within Re's own d or f shells, which wasn't calculated. The electron is taken from its band's edge, though by this method it first traps itself in this crystal, by 0.37 eV, which would lower the zero-phonon line by as much. In our tests of an earlier version of this method in GaN, emission peaks were 0.15 to 0.9 eV too low, or 4 to 26% of its gap.", "Where Re has a partly filled d or f shell, its levels are less sure, since r²SCAN misplaces such a shell. That near the conduction-band bottom, and at so high a charge, (−2/−3) may not lie in the gap at all, given the error of the correction for the cell's size.", "O₂ is taken as no richer than at 1000 K and 1 bar, and all else is at 0 K. With the Fermi level less than 1.99 eV above the valence-band top, or less than 0.55 eV below the conduction-band bottom, its energy is below zero, so it would form until it had pushed the Fermi level back. No growth is in equilibrium with so unstable a crystal. ", "The level (−2/−3) lies inside r²SCAN's own conduction band, and would leave the gap if it moved with that edge to HSE06's. By this method, the last electron at a charge of −3 is bound hardly more deeply, if at all, than one that traps itself in the perfect crystal, which gains 0.37 eV with its self-interaction avoided. So it may belong or pass to the host, and that charge may not be stable. Its structure at a charge of −2 and −3 isn't described here, and may differ by bonds that are broken or made. HSE06 often makes so wide a gap too narrow, by a few tenths of an eV or, in the widest, by over 2 eV, so levels may lie further from one edge or both than is given, and one just inside the true gap may be missed. The edges' error also passes into the formation energies of charged states, and of those with a shallow or localised carrier.", "The chemical potentials rest on energies at 0 K in r²SCAN, by our DFT code, of the elements, the host and any competing phases, each relaxed within its symmetry and searched for lower magnetic states in small cells. Those phases were picked from lists of known and predicted crystals by earlier calculations and learned potentials' estimates, so one may have been missed. Unmeasured cells that seem to be only the host with a little of the guest weren't counted.", "The formation energy depends only on the difference between the two chemical potentials, and other pairs may give the same."], "on HSE06": ["Our DFT code then relaxed the perfect cell and seven of the defect's structures in HSE06, on the same lattice. The perfect cell's atoms moved by up to 0.01 Å, which gained 0.09 eV, and the defect's structures were given the same moves beforehand. The valence-band top and the gap of 5.36 eV are HSE06's by our DFT code for the crystal's own cell, whose atoms were relaxed likewise, but on a k-mesh and with its symmetry kept. That widened the gap by 0.06 eV.", "At each structure's end our DFT code searched for a lower electronic state, with the net spin free. The atoms were held in that search, so it can miss a state that is lower only once they have moved. For the states that count it found none more than 0.03 eV lower.", "With r²SCAN, VASP also relaxed the states that are stable or nearly so in a larger supercell, of 144 atoms whose images lie 13.7 Å apart, and corrected them likewise. That changed their energies by +0.12 eV at +3, +0.02 eV at +2, 0.00 eV at +1, −0.02 eV at 0, −0.13 eV at −1, −0.23 eV at −2 and −0.18 eV at −3. HSE06 wasn't run in that cell, and its energies at those charges are given the same changes. A still larger cell might move a level by up to as much again, either way. Any other charge takes the change of the nearest one that was repeated.", "As the Fermi level rises through the gap, the defect's charge goes from +3 to +2, then +1, then 0, then −1, then −2. (+3/+2) lies 1.68 eV above the valence-band top and 3.68 eV below the conduction-band bottom. (+2/+1) lies 2.18 eV above the valence-band top and 3.18 eV below the conduction-band bottom. (+1/0) lies 2.50 eV above the valence-band top and 2.86 eV below the conduction-band bottom. (0/−1) lies 4.38 eV above the valence-band top and 0.98 eV below the conduction-band bottom. (−1/−2) lies 4.93 eV above the valence-band top and 0.43 eV below the conduction-band bottom.", "Counting from the valence-band top, the study from r²SCAN's energies, in HSE06's gap of 5.30 eV on r²SCAN's structure, has (+3/+2) at 1.70 eV; (+2/+1) at 2.17 eV; (+1/0) at 2.48 eV; (0/−1) at 4.19 eV; (−1/−2) at 4.63 eV; (−2/−3) at 5.10 eV.", "At a charge of +3, it has 6 O at 1.86 to 1.90 Å, where Zr had 6 O at 2.10 Å. At a charge of +2, with one unpaired electron and 70% of the atoms' spin on one Re, it has 6 O at 1.87 to 1.95 Å, where Zr had 6 O at 2.10 Å. At a charge of +1, with two unpaired electrons and 76% of the atoms' spin on one Re, it has 6 O at 1.94 to 2.03 Å, where Zr had 6 O at 2.10 Å. At a charge of 0, with three unpaired electrons and 78% of the atoms' spin on one Re, it has 6 O at 2.05 Å, where Zr had 6 O at 2.10 Å. At a charge of −1, with two unpaired electrons and 82% of the atoms' spin on one Re, it has 6 O at 2.06 to 2.13 Å, where Zr had 6 O at 2.10 Å.", "The defect's own relaxation in HSE06 gained 0.07 eV at +3, 0.03 eV at +2, 0.01 eV at +1, 0.00 eV at 0, 0.01 eV at −1, 0.02 eV at −2 and 0.04 eV at −3.", "At a charge of +1 the defect can capture an electron from the conduction-band bottom, which frees 2.86 eV. The atoms then move, by 1.3 amu^½ Å in mass-weighted distance, and give 1.09 eV to phonons, so the emission peaks at 1.77 eV. Of that relaxation, 0.37 eV is the correction for the cell's size, mostly for the ions' polarisation beyond it. The motion and its forces are only those within the cell. By the forces that set off that motion, the phonons' mean energy is 86 meV, and so the Huang–Rhys factor is 13. That makes the band 0.72 eV wide at half its height in the cold, and 0.75 eV at 300 K. The two states' parabolas cross 0.72 eV up, which is the classical barrier to capture without light. Any error in HSE06's gap passes into these energies. Stiff modes rule the phonons' mean energy, so the Huang–Rhys factor is a lower bound. This isn't the light of a transition within Re's own d or f shells, which wasn't calculated. This hybrid's light, as it's calculated here, wasn't checked against measurement.", "Where Re has a partly filled d or f shell, its levels are less sure, since its starting structures and spins come from semilocal functionals, and a hybrid too can misplace such a shell.", "HSE06 often makes so wide a gap too narrow, by a few tenths of an eV or, in the widest, by over 2 eV, so levels may lie further from one edge or both than is given, and one just inside the true gap may be missed."], "on DD-RSH-CAM": ["Our DFT code then relaxed the perfect cell and seven of the defect's structures in DD-RSH-CAM, on the same lattice. The perfect cell's atoms moved by up to 0.02 Å, which gained 0.13 eV, and the defect's structures were given the same moves beforehand. The valence-band top and the gap of 6.52 eV are DD-RSH-CAM's by our DFT code for the crystal's own cell, whose atoms were relaxed likewise, but on a k-mesh and with its symmetry kept. That widened the gap by 0.09 eV. DD-RSH-CAM's share of exact exchange falls from 100% at short range to 22% at long range, which is the inverse of the crystal's electronic permittivity, and is half way between at 0.3 Å. Where a band edge is made of d levels whose shell isn't full, DD-RSH-CAM's gap can be far too wide: by 1 to 3 eV in the monoxides from MnO to NiO (Liu et al., 2020, J. Phys.: Condens. Matter 32, 015502). In our tests it is 0.7 eV too wide in TiO₂, whose shell is empty, and in LiCoO₂, whose cobalt has no moment, it is 6.5 eV where HSE06 gives 4.2.", "At each structure's end our DFT code searched for a lower electronic state, with the net spin free. The atoms were held in that search, so it can miss a state that is lower only once they have moved. For the states that count it found none more than 0.03 eV lower.", "With r²SCAN, VASP also relaxed the states that are stable or nearly so in a larger supercell, of 144 atoms whose images lie 13.7 Å apart, and corrected them likewise. That changed their energies by +0.12 eV at +3, +0.02 eV at +2, 0.00 eV at +1, −0.02 eV at 0, −0.13 eV at −1, −0.23 eV at −2 and −0.18 eV at −3. DD-RSH-CAM wasn't run in that cell, and its energies at those charges are given the same changes. A still larger cell might move a level by up to as much again, either way. Any other charge takes the change of the nearest one that was repeated.", "As the Fermi level rises through the gap, the defect's charge goes from +3 to +2, then +1, then 0, then −1, then −2, then −3. (+3/+2) lies 2.05 eV above the valence-band top and 4.47 eV below the conduction-band bottom. (+2/+1) lies 2.60 eV above the valence-band top and 3.92 eV below the conduction-band bottom. (+1/0) lies 2.91 eV above the valence-band top and 3.61 eV below the conduction-band bottom. (0/−1) lies 5.16 eV above the valence-band top and 1.36 eV below the conduction-band bottom. (−1/−2) lies 5.86 eV above the valence-band top and 0.66 eV below the conduction-band bottom. (−2/−3) lies 6.33 eV above the valence-band top and 0.19 eV below the conduction-band bottom.", "Counting from the valence-band top, the study from r²SCAN's energies, in HSE06's gap of 5.3 eV, has (+3/+2) at 1.70 eV; (+2/+1) at 2.17 eV; (+1/0) at 2.48 eV; (0/−1) at 4.19 eV; (−1/−2) at 4.63 eV; (−2/−3) at 5.10 eV. That puts (+3/+2) 3.59 eV, (+2/+1) 3.12 eV, (+1/0) 2.82 eV, (0/−1) 1.11 eV, (−1/−2) 0.67 eV and (−2/−3) 0.20 eV below HSE06's conduction-band bottom.", "At a charge of +3, it has 6 O at 1.85 to 1.89 Å, where Zr had 6 O at 2.09 Å. At a charge of +2, with one unpaired electron and 71% of the atoms' spin on one Re, it has 6 O at 1.86 to 1.95 Å, where Zr had 6 O at 2.09 Å. At a charge of +1, with two unpaired electrons and 79% of the atoms' spin on one Re, it has 6 O at 1.94 to 2.03 Å, where Zr had 6 O at 2.09 Å. At a charge of 0, with three unpaired electrons and 80% of the atoms' spin on one Re, it has 6 O at 2.05 Å, where Zr had 6 O at 2.09 Å. At a charge of −1, with two unpaired electrons and 84% of the atoms' spin on one Re, it has 6 O at 2.07 to 2.14 Å, where Zr had 6 O at 2.09 Å.", "The defect's own relaxation in DD-RSH-CAM gained 0.15 eV at +3, 0.08 eV at +2, 0.03 eV at +1, 0.00 eV at 0, 0.04 eV at −1, 0.11 eV at −2 and 0.12 eV at −3.", "At a charge of +1 the defect can capture an electron from the conduction-band bottom, which frees 3.61 eV. The atoms then move, by 1.4 amu^½ Å in mass-weighted distance, and give 1.17 eV to phonons, so the emission peaks at 2.44 eV. Of that relaxation, 0.38 eV is the correction for the cell's size, mostly for the ions' polarisation beyond it. The motion and its forces are only those within the cell. By the forces that set off that motion, the phonons' mean energy is 87 meV, and so the Huang–Rhys factor is 13. That makes the band 0.75 eV wide at half its height in the cold, and 0.78 eV at 300 K. The two states' parabolas cross 1.3 eV up, which is the classical barrier to capture without light. Any error in DD-RSH-CAM's gap passes into these energies. Stiff modes rule the phonons' mean energy, so the Huang–Rhys factor is a lower bound. This isn't the light of a transition within Re's own d or f shells, which wasn't calculated. This hybrid's light, as it's calculated here, wasn't checked against measurement.", "Where Re has a partly filled d or f shell, its levels are less sure, since its starting structures and spins come from semilocal functionals, and a hybrid too can misplace such a shell. That near the conduction-band bottom, and at so high a charge, (−2/−3) may not lie in the gap at all, given the error of the correction for the cell's size.", "In the study in r²SCAN, the last electron at a charge of −3 is bound hardly more deeply, if at all, than one that traps itself in the perfect crystal, which gains 0.37 eV with its self-interaction avoided. So it may belong or pass to the host, and that charge may not be stable."]}, "run_times": ["HSE06 single point, with a search for lower states, in our DFT code, 2 runs (72 atoms): 493 to 785 s each on 8 vCPUs (AMD EPYC, Intel Xeon).", "HSE06 relaxation, with a search for lower states, in our DFT code, 8 runs (72 atoms): 308 to 3,358 s each on 8 vCPUs (AMD EPYC, Intel Xeon).", "HSE06 band edges of the host in our DFT code (6 atoms): 9 s on 16 vCPUs (AMD EPYC).", "HSE06 relaxation of the host's own cell in our DFT code (6 atoms): 38 s on 8 vCPUs (Intel Xeon).", "HSE06 band edges of the host in our DFT code (6 atoms): 15 s on 8 vCPUs (AMD EPYC).", "DD-RSH-CAM single point, with a search for lower states, in our DFT code, 2 runs (72 atoms): 762 to 996 s each on 8 vCPUs (AMD EPYC).", "DD-RSH-CAM relaxation, with a search for lower states, in our DFT code, 8 runs (72 atoms): 475 to 5,110 s each on 8 vCPUs (AMD EPYC, Intel Xeon).", "DD-RSH-CAM band edges of the host in our DFT code (6 atoms): 15 s on 16 vCPUs (AMD EPYC).", "DD-RSH-CAM relaxation of the host's own cell in our DFT code (6 atoms): 37 s on 8 vCPUs (AMD EPYC).", "DD-RSH-CAM band edges of the host in our DFT code (6 atoms): 45 s on 8 vCPUs (Intel Xeon).", "HSE06 single point of a reference in our DFT code, 2 runs (2 atoms): 41 to 48 s each on 8 vCPUs (AMD EPYC).", "r²SCAN single point, with a search for lower states, in our DFT code, 8 runs (72 atoms): 51 to 312 s each on 8 vCPUs (AMD EPYC, Intel Xeon).", "r²SCAN single point of a reference in our DFT code, 2 runs (2 atoms): 6 to 8 s each on 8 vCPUs (AMD EPYC).", "G₀W₀ of the host in our DFT code (6 atoms): 7 s on 16 vCPUs (AMD EPYC).", "G₀W₀ of a doped supercell in our DFT code, 2 runs (72 atoms): 70 to 135 s each on 16 vCPUs (AMD EPYC, Intel Xeon)."]}